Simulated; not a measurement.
{"formula": "Ti4AgN2", "space_group": "Cmcm", "property": "optical response and colour of a metal", "method": {"name": "r²SCAN", "program": "dft", "known_error": "In our tests on 21 metals, its reflectance near 633 nm missed the measured one by 4 percentage points in the median, but by 19 to 28 in copper, TiN and AuAl₂, and in an earlier test by 38 in VN."}, "notes": ["The spectrum is that of independent particles, without local fields or spin–orbit coupling. The free electrons' damping isn't calculated, but taken as 0.1 eV. The transitions between bands are smeared by 0.1 eV, and their lifetimes, which would smooth peaks and dips, are left out.", "A reflectance is a flat surface's at normal incidence, and the colour is that of its mirror reflection in daylight. They and ε are means over polarisations. The film is free-standing and has that mean ε, and the sunlight is AM1.5G. The sphere is far smaller than the wavelength, and a value for a range is a mean over photon energy.", "The lowest plasmon is taken as the first energy at which ε₁ rises through zero with an ε₂ under 2, or under 5 if that zero is sharp. The strongest peak of energy loss can lie far higher."], "structure": {"cell": {"a": 3.079, "b": 10.557, "c": 10.998}, "sites": [["Ti", "4a", 0, 0, 0], ["Ti", "4c", 0, 0.4099, 0.25], ["Ti", "8f", 0, 0.2538, 0.6006], ["Ag", "4c", 0, 0.1115, 0.25], ["N", "8f", 0, 0.3675, 0.0597]], "relaxed_in": "r²SCAN", "starting_structure": "a guess, made by putting other elements into a known structure and scaling its cell"}, "values": {"unscreened_plasma_energy_of_free_electrons_eV": 2.75, "least_unscreened_plasma_energy_over_polarisations_eV": 2.29, "polarisation_of_plasmon_and_onset": "along a", "lowest_plasmon_eV": 4.37, "interband_onset_eV": null, "width_of_clear_window_above_plasmon_eV": 0.0, "reflectance_percent": {"450 nm": 49, "550 nm": 51, "633 nm": 53, "650 nm": 53}, "permittivity_at_633_nm": {"ε1": -0.34, "ε2": 19}, "interband_ε2": {"0.5 eV": 53, "0.75 eV": 53, "1 eV": 42, "1.25 eV": 32, "1.5 eV": 25, "2 eV": 18, "3 eV": 13, "5 eV": 7.3}, "plasmonic_quality_−ε1/ε2_at_633_nm": 0.02, "colour_CIELAB": {"L*": 77, "a*": 2, "b*": 2, "C*": 3}, "sunlight_absorbed_by_an_opaque_piece_percent": 44, "daylight_through_a_10_nm_film_percent": 27, "width_of_hyperbolic_range_eV": 0.0, "absorption_of_a_small_sphere_in_water_um2_per_um3": {"400 to 700 nm": 16, "700 to 1350 nm": 5.0}, "mean_interband_ε2_from_800_to_2500_nm": 41}, "ground_state": {"method": "r²SCAN", "program": "dft", "energy_above_hull_meV_per_atom": 113, "magnetic_order": "none"}, "notes_on_the_results": {"notes": ["The free electrons' plasma energy is 2.75 eV (3.4 along a, 2.3 along b and 2.4 along c). The plasmon is given for light polarised along a, where the crystal conducts best. That polarisation's ε₁ first rises through zero at 0.42 eV, but with an ε₂ of 91 that is too damped to count as a plasmon. The lowest zero that is sharp, or has little loss, is the plasmon at 4.37 eV. By axis, the lowest plasmons are: 4.37 eV (a zero at 0.42 eV is too damped) along a, none under 8 eV (a zero at 0.24 eV is too damped) along b and none under 8 eV (a zero at 0.44 eV is too damped) along c.", "For light polarised along a, the ε₂ of the transitions between bands is already over 1 at 0.3 eV, the lowest energy that is looked at, so no onset is given. It is over 1 at the plasmon, so no clear window, in which it would stay under 1, opens there.", "At 633 nm, by axis, ε is −1.8 + 19i along a, 0.63 + 16i along b and 0.19 + 22i along c. Depending on the polarisation, it reflects 55% along a, 49% along b and 55% along c, a contrast of 6 points.", "Between 0.5 and 5 eV, a small sphere of it in water absorbs with its most prominent peak at 4.75 eV, where its cross-section for each volume is 55 μm² per μm³ and ε is 0.15 + 5.9i for the polarisation that absorbs most. The sphere's plasmon needs ε₁ near −3.5 and a small ε₂.", "From 0.56 eV to 2.56 eV, ε₁ is negative for one polarisation and positive for another, and that is the widest of several such stretches. But to count as hyperbolic it has to be larger in size than ε₂ in both, and no such range is 0.05 eV wide. Within that stretch it comes nearest at 0.88 eV, where ε is −16 + 47i along a, 14 + 68i along b and 14 + 34i along c."]}, "run_times": {"this_property": ["r²SCAN single point with independent-particle optics (14 atoms, 324 k-points, 176 bands, k·p interpolation between the k-points): 3.0 min on 4 vCPUs (AMD EPYC)."]}}